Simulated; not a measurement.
{"formula": "C26H10F8", "space_group": "P-1", "property": "relaxed structure and formation energy", "method": {"name": "r²SCAN+rVV10", "program": "dft", "known_error": "On molecular and organic crystals with hydrogen in our tests, none with a Hubbard U, it put 14 formation energies 0.1 eV per atom below their measured enthalpies, and made volumes 5% too small, on average. Its competing phases and elements may have used any of our builds. Put on one zero, their energies agreed within 0.13 meV per atom in nine of ten, but about one magnetic run in fifty ended in another state."}, "notes": ["A learned potential took the relaxation's first steps, and DFT finished it. No distortion of lower symmetry was looked for, except any that an order of spins or orbitals brings, so the crystal may be unstable against one.", "The hull is built from a list of measured and predicted phases of these elements, in the same method. Most of those were relaxed by a learned potential and then loosely by DFT, which in a few left the potential's cell as it was.", "The formation energy leaves out zero-point energy, which matters with so much hydrogen.", "The cohesive energy is relative to free atoms, and not to free molecules.", "An organic compound can lie far above the hull and still keep, since its bonds change only over high barriers.", "The groups are judged by their atoms' distances, and leave out bonds to metals.", "A label such as C1 counts that element's sites, in the structure's order.", "The formation energy is relative to graphite, H₂ molecules and F₂ molecules.", "Our list of phases has no other structure of this formula, so none was compared.", "In a crystal of molecules, the gap in r²SCAN+rVV10 was typically 35 to 45% narrower than by G₀W₀ in our tests."], "structure": {"cell": {"a": 6.583, "b": 8.88, "c": 9.266, "alpha": 107.41, "beta": 104.52, "gamma": 108.72}, "sites": [["C", "2i", 0.0089, 0.06, 0.4617], ["C", "2i", 0.0715, 0.0072, 0.7105], ["C", "2i", 0.1066, 0.2397, 0.5627], ["C", "2i", 0.1674, 0.1831, 0.8045], ["C", "2i", 0.1853, 0.2997, 0.7296], ["C", "2i", 0.2758, 0.6954, 0.1603], ["C", "2i", 0.2785, 0.7964, 0.0708], ["C", "2i", 0.3629, 0.7738, 0.3317], ["C", "2i", 0.3622, 0.6744, 0.4277], ["C", "2i", 0.3689, 0.977, 0.1496], ["C", "2i", 0.4472, 0.7533, 0.5941], ["C", "2i", 0.4556, 0.9589, 0.4134], ["C", "2i", 0.4588, 0.0612, 0.3208], ["H", "2i", 0.2071, 0.5544, 0.0981], ["H", "2i", 0.2096, 0.7338, 0.9382], ["H", "2i", 0.2912, 0.5333, 0.3646], ["H", "2i", 0.3696, 0.0547, 0.079], ["H", "2i", 0.4444, 0.6761, 0.6655], ["F", "2i", 0.0547, 0.9001, 0.7864], ["F", "2i", 0.1266, 0.3571, 0.4986], ["F", "2i", 0.2442, 0.2459, 0.9671], ["F", "2i", 0.2808, 0.4703, 0.8233]], "relaxed_in": "r²SCAN+rVV10", "before_relaxation": {"source": "a measured one from the Crystallography Open Database", "space_group": "P-1", "cell": {"a": 6.725, "b": 8.864, "c": 9.488, "alpha": 107.51, "beta": 105.23, "gamma": 106.82}, "sites": [["C", "2i", 0.0057, 0.0579, 0.4602], ["C", "2i", 0.0789, 0.0144, 0.7084], ["C", "2i", 0.0984, 0.2372, 0.5566], ["C", "2i", 0.168, 0.1877, 0.7962], ["C", "2i", 0.1784, 0.2998, 0.7178], ["C", "2i", 0.2809, 0.7024, 0.1654], ["C", "2i", 0.282, 0.8044, 0.0795], ["C", "2i", 0.3657, 0.7765, 0.3327], ["C", "2i", 0.3677, 0.676, 0.4274], ["C", "2i", 0.3684, 0.9828, 0.1574], ["C", "2i", 0.4503, 0.751, 0.5885], ["C", "2i", 0.4554, 0.9598, 0.4147], ["C", "2i", 0.4572, 0.0639, 0.3245], ["H", "2i", 0.219, 0.581, 0.113], ["H", "2i", 0.221, 0.749, 0.969], ["H", "2i", 0.307, 0.555, 0.373], ["H", "2i", 0.369, 0.052, 0.095], ["H", "2i", 0.45, 0.688, 0.649], ["F", "2i", 0.0698, 0.9104, 0.7877], ["F", "2i", 0.1109, 0.3502, 0.4872], ["F", "2i", 0.2481, 0.255, 0.9566], ["F", "2i", 0.2686, 0.471, 0.807]]}}, "values": {"formation_energy_eV_per_atom": -0.332, "energy_above_hull_meV_per_atom": 293, "cohesive_energy_eV_per_atom": 5.58, "band_gap_eV": 2.62, "gap_is_direct": false, "least_direct_gap_eV": 2.64, "density_g_per_cm3": 1.74, "volume_Å3_per_atom": 10.27, "magnetic_order": "none", "covalent_groups_of_non_metals_per_formula_unit": {"C10F8": 1, "C16H10": 1}, "dimensions_of_bonding": 0, "is_polar": false, "nearest_neighbours_Å": {"C–H": 1.08, "C–F": 1.33, "C–C": 1.36}, "neighbours": {"C1, C8, C12 and C13": "3 C at 1.40 to 1.44 Å", "C2, C3, C4 and C5": "1 F at 1.33 Å and 2 C at 1.37 to 1.41 Å", "C6, C7, C9, C10 and C11": "1 H at 1.08 to 1.09 Å and 2 C at 1.36 to 1.43 Å (C–C–C 121°)", "H1, H2, H3, H4 and H5": "1 C at 1.08 to 1.09 Å", "F1, F2, F3 and F4": "1 C at 1.33 Å"}, "lowest_mixture_of_other_formulas": [{"formula": "C", "share_of_atoms": 0.58}, {"formula": "HF", "space_group": "Cmc2_1", "share_of_atoms": 0.364, "formation_energy_eV_per_atom": -1.678, "structure_is_from": "our own calculations"}, {"formula": "CH4", "space_group": "I-43m", "share_of_atoms": 0.057, "formation_energy_eV_per_atom": -0.258, "structure_is_from": "the Materials Project"}], "energy_above_that_mixture_meV_per_atom": 293}, "measured": ["Measured at 120 K: a = 6.725 Å, b = 8.864 Å, c = 9.488 Å, α = 107.51°, β = 105.23° and γ = 106.82° (Collings et al., New Journal of Chemistry, 2001; COD 7051205). The relaxed volume is 5.2% smaller. In the measured cell, the relaxed fractional coordinates put every atom but H within 0.16 Å of its measured place, and every H within 0.27 Å. A measured place of H is often rough, above all where it was found with X-rays, which hardly see H and put it too near the atom that it is bonded to.", "Measured: volume 10.84 Å³/atom (120 K, diffraction)."], "notes_on_the_results": {"notes": ["Its volume ends 5% smaller than in the measured structure from which it began. The calculation leaves out thermal and zero-point expansion.", "The strongest bonds, judged by their lengths, form separate C₁₆H₁₀ and C₁₀F₈ groups, and the shortest contact between those is H–F at 2.43 Å. Between atoms other than H it is F–F at 2.98 Å.", "No moments survive from a start with parallel spins.", "The band gap is indirect, from the zone-boundary point k = (−0.5, 0.5, 0.5) to the zone-boundary point k = (0, 0, 0.5). The least direct gap lies at the zone-boundary point k = (0, 0, 0.5). Here k is in the reciprocal axes of the conventional cell."]}, "run_times": {"relaxation_and_ground_state": ["The learned potential PET-MAD, first guess at the structure, which DFT may not use (44 atoms): 22 s on 4 vCPUs (Intel Xeon).", "r²SCAN+rVV10 single point (44 atoms, 24 k-points, spin-polarised): 18 s on 16 vCPUs (Intel Xeon).", "r²SCAN+rVV10 relaxation, 3 runs (44 atoms): from 12 s (36 k-points, 2 steps) to 59 s (24 k-points, 15 steps) on 16 vCPUs (Intel Xeon), summing to 1.7 min.", "r²SCAN+rVV10 single point with band energies, 2 runs (44 atoms, 36 k-points): 15 s (bands at 30 k-points) and 21 s (bands at 126 k-points) on 16 vCPUs (Intel Xeon).", "Together these used 43 vCPU-minutes."]}}